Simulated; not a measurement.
{"formula": "Co2MnGa", "space_group": "P4/mmm", "property": "magnetic ground state among collinear orders", "method": {"name": "r²SCAN", "program": "dft", "known_error": "On metals of V to Ni other than oxides and halides in our tests, it told rightly whether a magnet has a net moment or is an antiferromagnet in 82 of 96, made strong magnets' net moments 14% too large on average, and gave moments to 13 of 22 that have no magnetic order. Its competing phases and elements may have used one too. Put on one zero, their energies agreed within 0.13 meV per atom in nine of ten, but about one magnetic run in fifty ended in another state."}, "notes": ["The moments are spins alone, and a site's is that within a sphere whose radius is about 0.4 of its atom's shortest bond.", "The polarisation is averaged over about 0.1 eV.", "Moments that are too large can reverse the polarisation's sign, as they do in iron.", "r²SCAN puts the magnetic metals Cr, Fe and Co too low in energy beside many of their compounds, so one that has been made can seem unstable, most of all where that element is among its competing phases.", "In our tests r²SCAN made most magnetic metals' net moments too large, a few by over half. A weak moment can be several times too large, and even a large one may not be real."], "caution": "Some of these results are doubtful; see the notes after them.", "values": {"magnetic_order": "ferromagnetic", "kind_of_order_is_decided_in_this_method": true, "net_moment_μB_per_formula_unit": 4.43, "magnetisation_T": 1.12, "site_moments_μB": {"Co": 0.84, "Mn": 3.07, "Ga": -0.08}, "spin_polarisation_at_fermi_level_percent": 3, "list_of_orders": [{"order": "parallel spins", "energy_meV_per_magnetic_atom": 0}, {"order": "spins opposed in 1/4 of the Co–Mn pairs at 2.46 Å, half of the Co–Co pairs at 2.82 Å and none at 2.89 Å (1.1 μB on Co)", "energy_meV_per_magnetic_atom": 42}, {"order": "spins opposed in 1/4 of the Co–Mn pairs at 2.46 Å, 1/4 of the Co–Co pairs at 2.82 Å and half at 2.89 Å (1.1 μB on Co)", "energy_meV_per_magnetic_atom": 42}]}, "measured": ["Measured on Co2GaMn (L2_1, Fm-3m): ordered moment 0.5 μB (for Co).", "Measured on Co2MnGa (L21, Fm-3m): ordered moment 3 μB (for Mn).", "Measured on Co2MnGa (L21 full Heusler (Cu2MnAl type), Fm-3m): saturation moment per atom 1.012 μB (magnetometry).", "Measured on Co2MnGa (L2_1 full Heusler, Fm-3m): saturation moment per atom 0.975 μB (single crystal, 50 K, vibrating sample magnetometry).", "Measured on Co2MnGa (phase not stated): saturation moment per atom 1 μB (low temperature compared to Tc, SQUID magnetometry).", "Measured on Co2MnGa (L21 full Heusler, Fm-3m): saturation moment per atom 1 μB (single crystal, SQUID magnetometry)."], "structure": {"cell": {"a": 3.989, "c": 2.892}, "sites": [["Co", "2e", 0, 0.5, 0.5], ["Mn", "1a", 0, 0, 0], ["Ga", "1c", 0.5, 0.5, 0]], "relaxed_in": "r²SCAN", "starting_structure": "a calculated one from the Open Quantum Materials Database"}, "ground_state": {"method": "r²SCAN", "program": "dft", "energy_above_hull_meV_per_atom": 45}, "notes_on_the_results": {"notes": ["By their coarse meshes of k-points, the list's energies can be several meV off.", "The search of magnetic orders also led to another form, with space group P4/mmm and 12.21 Å³ per atom, which is 33 meV per atom lower. That form is ferromagnetic, with moments of up to 3.37 μB within atomic spheres.", "Another structure of this formula, one from the Materials Project in space group Fm-3m, lies 44 meV per atom below the crystal.", "This is the lowest state, but for one that is told of below, found from ten collinear starts. The list's distances and energies, per Co or Mn atom, are from rougher runs with fewer k-points, on the structure relaxed from parallel spins. With the two compared states relaxed and with the full k-points, the best other state lies 19.9 meV per Co or Mn atom higher. The list leaves out further states, from +116 up.", "By our own fit to the orders' energies, the couplings compete. So a non-collinear order, which this search leaves out, may be lower.", "The best other state, which lay at +42 meV per Co or Mn atom in the rougher runs, has relaxed into a structure that differs from the ground state's by a strain of up to 4.3% and shifts of up to 0.05 Å. A start with parallel spins that is relaxed from there ends in another form, 33 meV per atom below the one whose results are given here. So the difference between the orders holds a change of structure, and isn't only a coupling of the spins."]}}